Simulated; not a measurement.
{"formula": "Cs2Pa3OsO12", "space_group": "R-3m", "property": "electric field gradients and quadrupole couplings", "method": {"name": "r²SCAN", "program": "dft", "known_error": "These runs use the DFT code's usual PAW data, as the ground state did."}, "notes": ["The gradients are for atoms at rest. Vzz is the tensor's principal value of largest size. A coupling is the size of eQVzz/h, for the isotope's tabulated quadrupole moment Q (Stone, IAEA, INDC(NDS)-0833, 2021). A site's number counts its element's sites in the structure's order.", "Spin–orbit coupling is left out, which can move the gradients at and beside Pa and Os. In our tests it moved some heavy elements' by next to nothing, and Bi's in Bi₂Se₃ by over half.", "We haven't compared a gradient at Os with measurement, so the known error doesn't cover it.", "The gradient at Os depends on how its open d shell is filled, which spin–orbit coupling, left out here, can change. In our tests on four salts of Fe with nearly degenerate d orbitals, the splittings were mostly 1.6 to 3 times too large.", "The remaining notes are on the crystal's structure and ground state.", "Few compounds of Pa have been made, so a missing competing phase is likelier than usual.", "Without a U, r²SCAN can turn an insulating oxide or halide with moments into a metal.", "The magnetic orders were compared without spin–orbit coupling, which is strong on Os, and can change which is lowest.", "r²SCAN can give a metal moments that are too large, or that the real one lacks, and can choose the wrong order."], "caution": "Some of these results are doubtful; see the notes after them.", "values": {"sites": {"Cs": {"Vzz_1e21_V_per_m2": 0.78, "asymmetry": 0.14, "isotope": "133Cs", "quadrupole_coupling_size_MHz": 0.065, "highest_NQR_line_MHz": 0.014}, "Pa": {"Vzz_1e21_V_per_m2": null}, "Os": {"Vzz_1e21_V_per_m2": 24.5, "asymmetry": 0.95, "Vzz_axis": "at right angles to c", "isotope": "189Os", "quadrupole_coupling_size_MHz": 509, "highest_NQR_line_MHz": 290}, "O1": {"Vzz_1e21_V_per_m2": 4.72, "asymmetry": 0.82, "isotope": "17O", "quadrupole_coupling_size_MHz": 2.92, "highest_NQR_line_MHz": 0.796}, "O2": {"Vzz_1e21_V_per_m2": 1.37, "asymmetry": 0.48, "isotope": "17O", "quadrupole_coupling_size_MHz": 0.846, "highest_NQR_line_MHz": 0.244}}}, "structure": {"cell": {"a": 7.975, "c": 18.932}, "sites": [["Cs", "6c", 0, 0, 0.3778], ["Pa", "9d", 0.5, 0, 0.5], ["Os", "3a", 0, 0, 0], ["O", "18h", 0.1119, 0.8881, 0.9443], ["O", "18h", 0.1277, 0.8723, 0.193]], "relaxed_in": "r²SCAN", "starting_structure": "a calculated one from the Alexandria database"}, "ground_state": {"method": "r²SCAN", "program": "dft", "energy_above_hull_meV_per_atom": 50, "magnetic_order": "ferromagnetic", "kind_of_order_is_decided_in_this_method": false}, "notes_on_the_results": {"notes": ["In 10²¹ V/m², Vzz comes out as +20.7 (asymmetry 0.49) at Pa. That isn't given as a value, since the f shell may be partly filled, and this calculation can't be relied on for which of its orbitals are filled.", "By Löwdin's projections in the DFT code, Os's d orbitals hold 5.42 electrons, and dxy + dx²−y² − (dxz + dyz)/2 − dz² is +0.33, with z along the axis of Vzz. These counts move charge from anions to cations, so they compare only between sites with like neighbours, and to about 0.03 electron. A positive imbalance makes Vzz more positive, but uneven p orbitals, which aren't counted, often outweigh it.", "At Cs, O1 and O2, a coarser mesh of k-points may change the gradient by up to a quarter, or by 0.04 × 10²¹ V/m² where it is small.", "The gradients are those of the magnetic state, whose order, uneven filling of the orbitals or slight distortion can give a site a gradient or an asymmetry that the structure's symmetry forbids. Where it makes a site's atoms differ, the largest is given. Vzz runs from +12.4 to +20.7 at Pa, from +3.41 to +4.72 at O1 and from +1.04 to +1.37 at O2. An NQR line leaves out the hyperfine field of that order, which would split it.", "Where the asymmetry is near 1, Vzz's sign and axis say little.", "The remaining notes are on the crystal's structure and ground state.", "The magnetic order is undecided, since the lowest states are too close to rank with confidence. The spins lie 7.8 Å or more apart and hardly couple, so they would be paramagnetic at all but the lowest temperatures.", "A distortion to a lower symmetry strains the crystal by up to 0.2% and shifts atoms by up to 0.09 Å, which is averaged out in the structure that is given.", "The ground state's Fermi level lies about 0.3 eV above a gap of about 0.9 eV, with 1 electron between them for every 18 atoms.", "Spin–orbit coupling takes the ground state's density of states at the Fermi level from 0.14 to 0.27 per eV per atom."]}, "run_times": {"this_property": ["r²SCAN single point with electric field gradients (18 atoms, 8×8×8 k-mesh, spin-polarised): 76 s on 16 vCPUs (Intel Xeon).", "r²SCAN single point with electric field gradients on a coarser k-mesh as a check (18 atoms, 294 k-points, spin-polarised): 2.4 min on 16 vCPUs (Intel Xeon).", "r²SCAN single point (18 atoms, 294 k-points, spin-polarised): 2.0 min on 16 vCPUs (Intel Xeon).", "Together these used 91 vCPU-minutes."]}}